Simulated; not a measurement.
{"formula": "In3O4", "space_group": "Fd-3m", "property": "relaxed structure and formation energy", "method": {"name": "r²SCAN", "program": "dft", "known_error": "On oxides and halides in our tests, it missed measured formation enthalpies by 0.07 eV per atom and volumes by 1% on average. Its competing phases and elements may have used one too. Put on one zero, their energies agreed within 0.13 meV per atom in nine of ten, but about one magnetic run in fifty ended in another state."}, "notes": ["A learned potential took the relaxation's first steps, and DFT finished it. No distortion of lower symmetry was looked for, except any that an order of spins or orbitals brings, so the crystal may be unstable against one.", "The hull is built from a list of measured and predicted phases of these elements, in the same method. Most of those were relaxed by a learned potential and then loosely by DFT, which in a few left the potential's cell as it was.", "The states at the Fermi level are averaged over about 0.1 eV.", "A label such as In1 counts that element's sites, in the structure's order.", "The formation energy is relative to tetragonal In and O₂ molecules.", "Our list of phases has no other structure of this formula, so none was compared."], "values": {"formation_energy_eV_per_atom": -1.647, "energy_above_hull_meV_per_atom": 117, "cohesive_energy_eV_per_atom": 4.3, "band_gap_eV": 0.0, "states_at_fermi_level_per_eV_per_atom": 0.19, "unenhanced_sommerfeld_coefficient_mJ_per_K2_per_mol_of_atoms": 0.44, "density_g_per_cm3": 6.82, "volume_Å3_per_atom": 14.2, "magnetic_order": "none", "dimensions_of_bonding": 3, "is_polar": false, "nearest_neighbours_Å": {"In–O": 2.19}, "neighbours": {"In1": "4 O at 2.19 Å [InO₄ tetrahedron]", "In2": "6 O at 2.21 Å [InO₆ octahedron, angles 84 to 96°]", "O": "4 In (1 at 2.19 and 3 at 2.21 Å)"}, "shortest_distances_of_other_pairs_Å": {"In–In": 3.28}, "lowest_mixture_of_other_formulas": [{"formula": "In2O3", "space_group": "Ia-3", "share_of_atoms": 0.714, "formation_energy_eV_per_atom": -1.851, "structure_is_from": "the Materials Project"}, {"formula": "InO", "space_group": "I4/mmm", "share_of_atoms": 0.286, "formation_energy_eV_per_atom": -1.547, "structure_is_from": "Alexandria"}], "energy_above_that_mixture_meV_per_atom": 117}, "structure": {"origin_choice": 2, "cell": {"a": 9.265}, "sites": [["In", "8a", 0.125, 0.125, 0.125], ["In", "16d", 0.5, 0.5, 0.5], ["O", "32e", 0.2618, 0.2618, 0.2618]], "relaxed_in": "r²SCAN", "before_relaxation": {"source": "a calculated one from the Alexandria database", "space_group": "Fd-3m", "origin_choice": 2, "cell": {"a": 9.392}, "sites": [["In", "8a", 0.125, 0.125, 0.125], ["In", "16d", 0.5, 0.5, 0.5], ["O", "32e", 0.2615, 0.2615, 0.2615]]}}, "notes_on_the_results": {"notes": ["Through its 4 O, In1 shares corners with 12 In (In–O–In 121°). Through its 6 O, In2 shares edges with 6 In, and corners with 6 In (In–O–In 121°).", "No moments survive from a start with parallel spins.", "Its electrons could fill whole bands, but these overlap the next by at least 0.82 eV."]}, "run_times": {"relaxation_and_ground_state": ["The learned potential PET-MAD, first guess at the structure, which DFT may not use (14 atoms): 10 s on 4 vCPUs (Intel Xeon).", "r²SCAN single point, 4 runs (14 atoms): from 3 s (5×5×5 k-mesh, light settings) to 4 s (5×5×5 k-mesh, spin-polarised, light settings) on 4 vCPUs, summing to 15 s.", "r²SCAN relaxation (14 atoms, 6×6×6 k-mesh, 5 steps): 24 s on 4 vCPUs (AMD EPYC 7R43).", "r²SCAN single point with band energies (14 atoms, 6×6×6 k-mesh, bands at 45 k-points): 13 s on 4 vCPUs (Intel Xeon 6975P-C).", "Together these used 4.1 vCPU-minutes."]}}